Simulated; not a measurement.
{"formula": "NiGaO3", "space_group": "P-1", "property": "altermagnetism and spin splitting", "method": {"name": "r²SCAN+U (U = 2.4 eV on Ni)", "program": "dft", "known_error": "Its classing of a given order agreed with a second analysis for all 137 antiferromagnets in our tests, so it is as sure as the calculated order and structure."}, "notes": ["The remaining notes are on the crystal's structure and ground state.", "In our tests on oxides, the gap in r²SCAN with a U missed measured ones by 0.5 eV on average, and was about as often too wide as too narrow.", "r²SCAN+U can choose the wrong magnetic order, or give one to a crystal that really has none."], "structure": {"cell": {"a": 4.871, "b": 4.927, "c": 5.187, "alpha": 62.45, "beta": 89.3, "gamma": 62.32}, "sites": [["Ni", "2i", 0.1546, 0.1928, 0.4626], ["Ga", "2i", 0.3578, 0.7831, 0.0734], ["O", "2i", 0.049, 0.0075, 0.2537], ["O", "2i", 0.2529, 0.2919, 0.7481], ["O", "2i", 0.4294, 0.3167, 0.2421]], "relaxed_in": "r²SCAN+U (U = 2.4 eV on Ni)", "starting_structure": "a calculated one from the Alexandria database"}, "values": {"is_altermagnet": false, "largest_spin_moment_within_a_sphere_μB": 1.03}, "ground_state": {"method": "r²SCAN+U", "program": "dft", "energy_above_hull_meV_per_atom": 113, "magnetic_order": "antiferromagnetic"}, "notes_on_the_results": {"notes": ["In the calculated order, spins are parallel out to 2.83 Å, and opposed in all of the Ni–Ni pairs at 2.91 Å and in all at 4.12 Å. The real crystal's pattern can be another.", "It isn't an altermagnet, since a translation takes one spin's atoms to the other's, which makes the two spins' bands the same at every k-point. None of the orders that were searched is one."]}}